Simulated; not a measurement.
{"series": "Scattering at PdSi(010), with about 8 annealed adsorbed atoms on each nm²", "what_changes": "the element", "about": "These values are gathered from the members' own records, and the series may have further members that aren't given here. A pair of members is compared in the methods that have both. The methods disagree on it if two put it in opposite orders, each by more than any stated margin, and it's otherwise too close to tell if one is within that margin. Signs are counted likewise. A percentage is null where the mean size is within the margin. Agreement between methods doesn't show that they're right.", "quantities": [{"quantity": "drift_lost", "methods_and_checks": ["Plane-wave PAW DFT in the DFT code gave the probabilities with which the face reflects each Bloch state at the Fermi level of a half-infinite crystal into each other one. Boltzmann's equation then gave what that costs a current along the face, with the crystal's own band velocities and one mean free path for all states. Nothing is fitted. Structures were relaxed in r²SCAN (with rVV10 under a sheet), in cells about 1 nm wide, but for steps and ordered layers. A learned potential first relaxed any defects and roughness, and annealed or melted any cover that was laid at random, which may have ordered. All methods share those structures. Faces and their endings were chosen by their geometry, and not by their energies. drift_lost is 0 for a face that keeps every electron's velocity along it, and 1 for a diffuse one, and it passes 1 where electrons are turned back. One minus it is the specularity that gives a thick film the same resistivity under Fuchs' boundary condition on this crystal's own Fermi surface. That isn't the one that the free-electron formula would fit, nor the share that keeps its wavevector. The added resistivity times the thickness is for one such face on a film that is much thicker than the mean free path, and doesn't depend on that path. Both are means over the current's directions in the face, unless one is named. A point defect's cross-section is the rise in drift_lost over the flat bare face's, times the area for each defect. The atoms are frozen. Left out are roughness on scales beyond the cell, any conduction by surface states or by a covering layer itself, collisions while an electron lingers at the face, and a thin film's own quantised bands. This method missed its lab check. The main method differed from 14 measured rises in resistivity of thin single-crystal films, of 6 elemental metals, by a factor of 1.8 on average (all too low), with a guessed roughness or cover and the other face diffuse. In the one magnet it was over fourfold too low. It differed from 12 measured effects of covering or roughening a face by a factor of 2.0 on average, and on differences between one metal's covers did hardly better than predicting none. Nearly all of those measurements are from one laboratory. No compound has a firm check. Earlier calculations of scattering at faces missed too. For adsorbates in eight small cells, a cutoff of 570 eV, a thicker slab and a denser self-consistent mesh each moved drift_lost by at most 1.5%, four times the summed k-points by at most 3% (but one bare face's by 7%), and a deeper and finer relaxation by at most 6%. Cells 1.5 times as wide moved it by at most 3% for four rough faces and by +13% for an oxidised one, and raised four lone adsorbates' cross-sections by 0 to 23%. A smearing of 0.2 eV can itself change a face's reflections. Quantum wave packets, in tight-binding models fitted to DFT, were run on wide unrelaxed films 4 to 10 nm thick, with a lifetime of 15 fs. Their rise over the bulk's resistivity was the following multiple of this model's for the same finite film: 1.07 to 1.4 for rough Cu(111) and Cu(100), 1.4 to 1.6 for rough Rh(111), 1.6 to 2.4 for rough Mo(100), 0.8 to 0.9 for flat Cu(111), 1.2 to 1.3 for flat Rh(111), and 1.6 to 1.9 for flat Mo(100). On flat Cu(100) they gave a rise of 2 to 4%, where this model gives under 0.5%."], "members": [{"member": "flat and bare", "r²SCAN": 0.448, "PBEsol": 0.438, "LAK": 0.487}, {"member": "about 8 O atoms on each nm², laid at random and annealed", "note": "Its two samples' drift_lost differs by 0.05.", "r²SCAN": 0.886, "PBEsol": 0.898, "LAK": 0.887}], "agreement": {"margin": 0.02, "all methods": {"on_each_member's_sign": {"agree": 2, "disagree": 0}, "on_each_pair's_order": {"agree": 1, "disagree": 0}}, "PBEsol against r²SCAN": {"on_each_member's_sign": {"agree": 2, "disagree": 0}, "on_each_pair's_order": {"agree": 1, "disagree": 0}, "mean_difference": 0.001, "mean_absolute_difference_as_percent_of_the_mean_size": 1.6, "mean_absolute_difference_in_changes_between_members_as_percent_of_their_mean_size": 5.0}, "LAK against r²SCAN": {"on_each_member's_sign": {"agree": 2, "disagree": 0}, "on_each_pair's_order": {"agree": 1, "disagree": 0}, "mean_difference": 0.02, "mean_absolute_difference_as_percent_of_the_mean_size": 3.0, "mean_absolute_difference_in_changes_between_members_as_percent_of_their_mean_size": 8.7}}}]}